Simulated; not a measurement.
{"formula": "Pu2BrCl4", "space_group": "R-3m", "property": "optical response and colour of a metal", "method": {"name": "r²SCAN+U (U = 1 eV on Pu)", "program": "dft", "known_error": "In our tests on 21 metals, its reflectance near 633 nm missed the measured one by 4 percentage points in the median, but by 19 to 28 in copper, TiN and AuAl₂, and in an earlier test by 38 in VN."}, "notes": ["The spectrum is that of independent particles, without local fields or spin–orbit coupling. The free electrons' damping isn't calculated, but taken as 0.1 eV. The transitions between bands are smeared by 0.1 eV, and their lifetimes, which would smooth peaks and dips, are left out.", "A reflectance is a flat surface's at normal incidence, and the colour is that of its mirror reflection in daylight. They and ε are means over polarisations. The film is free-standing and has that mean ε, and the sunlight is AM1.5G. The sphere is far smaller than the wavelength, and a value for a range is a mean over photon energy.", "These are the figures of the magnetic order that is given, and can change much with that order. The plasma energy and colour can be far off if the moments are false. Correlation, which makes the electrons of a narrow f band heavier, is left out, so the real plasma energies are probably lower. r²SCAN+U misplaces the f levels of Pu, so the transitions from or to them are unreliable.", "The lowest plasmon is taken as the first energy at which ε₁ rises through zero with an ε₂ under 2, or under 5 if that zero is sharp. The strongest peak of energy loss can lie far higher.", "The remaining notes are on the crystal's structure and ground state.", "In our tests, r²SCAN+U put plutonium's dihalides, Pu₂Cl₅ and Pu₂Br₅ 40 to 110 meV per atom below mixtures of the metal and the trihalide. That is doubtful, since a study of the phase diagram of Pu and PuCl₃ found no lower chloride (Los Alamos report LADC-5728).", "The ground state's moments on plutonium are the spins alone, without the orbital moments that spin–orbit coupling brings. The real moments on plutonium, and their order, may be quite different, and in many such metals they vanish.", "r²SCAN+U can choose the wrong magnetic order, or give one to a crystal that really has none."], "caution": "The crystal's structure or ground state is in some doubt; see the notes after the results.", "values": {"unscreened_plasma_energy_of_free_electrons_eV": 0.45, "least_unscreened_plasma_energy_over_polarisations_eV": 0.33, "polarisation_of_plasmon_and_onset": "along c", "lowest_plasmon_eV": 0.43, "interband_onset_eV": 2.64, "width_of_clear_window_above_plasmon_eV": 2.21, "reflectance_percent": {"450 nm": 15, "550 nm": 12, "633 nm": 11, "650 nm": 11}, "permittivity_at_633_nm": {"ε1": 4.0, "ε2": 0.32}, "interband_ε2": {"0.5 eV": 0.0, "0.75 eV": 0.0, "1 eV": 0.17, "1.25 eV": 0.09, "1.5 eV": 0.2, "2 eV": 0.25, "3 eV": 1.1, "5 eV": 1.4}, "colour_CIELAB": {"L*": 42, "a*": -2, "b*": -6, "C*": 6}, "sunlight_absorbed_by_an_opaque_piece_percent": 88, "daylight_through_a_10_nm_film_percent": 94, "width_of_hyperbolic_range_eV": 0.09, "absorption_of_a_small_sphere_in_water_um2_per_um3": {"400 to 700 nm": 2.8, "700 to 1350 nm": 0.55}, "mean_interband_ε2_from_800_to_2500_nm": 0.09}, "structure": {"cell": {"a": 4.936, "c": 29.543}, "sites": [["Pu", "6c", 0, 0, 0.0985], ["Br", "3a", 0, 0, 0], ["Cl", "6c", 0, 0, 0.1984], ["Cl", "6c", 0, 0, 0.4127]], "relaxed_in": "r²SCAN+U (U = 1 eV on Pu)", "starting_structure": "a calculated one from the Alexandria database"}, "ground_state": {"method": "r²SCAN+U", "program": "dft", "energy_above_hull_meV_per_atom": 51, "magnetic_order": "ferromagnetic", "kind_of_order_is_decided_in_this_method": false}, "notes_on_the_results": {"notes": ["The free electrons' plasma energy is 0.45 eV (0.3 across c and 0.6 along c). The plasmon is given for light polarised along c, where the crystal conducts best. With the transitions between bands, the lowest plasmon lies at 0.43 eV, where that polarisation's ε₁ rises through zero and ε₂, with the free electrons' part, is 0.51. By axis, the lowest plasmons are: none under 8 eV (a zero at 0.22 eV is too damped) across c and 0.43 eV along c.", "Up to 8 eV, the mean ε₂ of the transitions between bands has local peaks of 0.44 at 1.8 eV, 1.7 at 2.8 eV, 2.1 at 3.4 eV and 1.7 at 5.1 eV. For light polarised along c, the ε₂ of the transitions between bands first reaches 1 at 2.64 eV. It stays under 1 from the plasmon up to 2.64 eV, which is a clear window of 2.21 eV.", "Between 0.5 and 5 eV, a small sphere of it in water absorbs with its most prominent peak at 3.44 eV, where its cross-section for each volume is 13 μm² per μm³ and ε is 2.4 + 3.1i for the polarisation that absorbs most. The sphere's plasmon needs ε₁ near −3.5 and a small ε₂.", "From 0.3 eV, the lowest energy that is looked at, to 0.39 eV the crystal is hyperbolic: ε₁ is negative for one polarisation and positive for another, and in both larger in size than ε₂. The loss matters least at 0.32 eV, where ε is 2.0 + 0.37i across c and −3.8 + 1.4i along c. Its upper end is set by the negative ε₁, and just beyond it ε is −0.61 + 0.62i along c.", "The remaining notes are on the crystal's structure and ground state.", "The magnetic order is undecided, since the lowest states are too close to rank with confidence.", "The crystal comes out as a metal with its U, which suits insulators: a U favours moments, and an order of charges or orbitals that would open a gap can be missed."]}, "run_times": {"this_property": ["r²SCAN+U single point with independent-particle optics (7 atoms, 400 k-points, 81 empty bands, k·p interpolation between the k-points, spin-polarised): 24 min on 4 vCPUs (Intel Xeon)."]}}